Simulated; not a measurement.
{"material": "amorphous SiO₂/largely crystalline HfO₂ with an oxide layer of 50% Ca and 50% Ta", "family": "dipole layers between amorphous silica and largely crystalline hafnia", "design": {"dopant": "Ta", "codopant": "Ca", "share": 50}, "added_cations_1e14_per_cm2": {"Ca": 3.63, "Ta": 3.63}, "method": "Learned potentials made this structure. NEP89 quenched the two films, and PET-MAD relaxed them, and then, with every mass set to 25 u, melted the middle of the stack at 5000 K, held it at 3200 K for 4.5 ps, cooled it to 1400 K in 9 ps and then to 100 K, and relaxed it. r²SCAN at 500 eV (PAW, Γ point, dipole correction) then relaxed it for up to 12 steps, towards 0.12 eV/Å. Atoms tagged 0 stayed where the potentials put them, and those tagged 2 moved as one body. The undoped stacks' and crystalline oxides' values were calculated beforehand in the DFT code, with the same PAW files. A threshold shift is the vacuum step of a blank, which is the same stack with a layer of HfO₂, less this stack's.", "check_against_measurements": "This method missed its check: for six elements, differences between mean shifts were 0.32 V off, where 0.25 was allowed and predicting no change gives 0.44. That supports a large change's direction, and not its size. The other quantities are unchecked. No measured shift was compared for Ca.", "limits": "There is no silicon channel, gate metal or fixed charge, and the layer was put at the interface by hand. The potentials have no explicit long-range electrostatics. PET-MAD's energies favour large dipoles more than r²SCAN's do, so it probably exaggerates differences between layers. The slab's free faces can set its gap. The melt's height is fixed by an assumed volume for each oxide, which the added thickness mostly repeats.", "note": "This is one small glass. Its step scatters from glass to glass by 0.6 to 1.2 V, depending on the layer, so only the mean of many is a prediction. A state's shares are as the DFT code divides it among the atoms, and another division would give other shares.", "zero_of_the_shifts": "The blank only adds HfO₂ to HfO₂, which should shift nothing, yet its vacuum step lies 0.26 ± 0.05 V from that of the stack with no layer, for an unknown cause. So the zero of these shifts is unsure by about that much, and those from the blank were mostly more negative than the measured ones.", "threshold_shift_of_all_cells_V": {"mean": -0.554, "standard_error": 0.076, "cells": 128, "mean_from_the_stack_with_no_layer": -0.289}, "r2SCAN": {"vacuum_step_hafnia_less_silica_eV": -0.644, "slab_gap_eV": 3.679, "highest_filled_state_shares": {"O": 0.94, "Si": 0.03, "Hf": 0.02, "Ta": 0.0, "Ca": 0.01}, "lowest_empty_state_shares": {"O": 0.54, "Si": 0.46, "Hf": 0.0, "Ta": 0.0, "Ca": 0.01}, "threshold_shift_V": -0.354, "largest_force_left_eV_per_angstrom": 0.104, "dopants": {"Ca": {"effective_coordination_number": 4.82, "oxygen_bond_angstrom": 2.351, "share_of_its_oxygens_on_Si": 0.39, "share_of_its_oxygens_on_Hf": 0.61}, "Ta": {"effective_coordination_number": 4.6, "oxygen_bond_angstrom": 1.922, "share_of_its_oxygens_on_Si": 0.4, "share_of_its_oxygens_on_Hf": 0.65}}, "Si_O_Si_bridges": 40, "oxygens_on_one_Si": 16, "O_O_bonds": 0}, "structure_from_the_learned_potentials": {"cell_angstrom": [10.5, 10.5, 29.0], "elements": "O O Si Si Si Si O Si O O O Si O O O O O O O O Si Si Si Si O O O O O O O Si O O O O O O Si O Si O O O Si Si Si Si O O Si Si Si O O O Si O O O O O O Si Si Si O O O O O O Hf O O O Hf O Hf O O Hf Hf O Hf O O O O Hf O Hf Hf O O O O O O O O O O O O O O O O Hf O O Hf Hf O Hf O O O O Hf Hf Hf O Hf Hf Hf Hf O O O O O O Hf O O O O Hf Hf O O Hf O O O Ta O O O O O Ca Ta Ca O Ta O Ca Ta Ca O O O O", "tags": "0100001111100111010100100100001000100110110110111110111110110001001100001121112222212221222111221122212121111112122221121212122112112221121121211111111111111111111111", "positions_angstrom": [[1.488, 1.186, 6.847], [3.617, 1.152, 10.13], [5.208, 3.607, 6.191], [2.001, 6.512, 8.412], [0.108, 1.765, 7.542], [2.524, 10.424, 6.621], [9.34, 0.784, 10.455], [8.634, 6.309, 14.199], [3.08, 3.312, 11.839], [5.3, 1.865, 11.857], [9.977, 3.256, 11.086], [10.142, 4.735, 7.842], [2.964, 9.984, 8.14], [7.573, 7.627, 10.16], [5.332, 9.368, 9.598], [9.645, 10.097, 12.815], [0.076, 7.246, 5.048], [9.295, 4.714, 14.109], [6.92, 10.474, 6.06], [1.598, 8.688, 11.956], [5.449, 0.636, 6.394], [6.545, 5.991, 6.333], [6.736, 2.535, 12.024], [3.738, 6.014, 6.056], [5.057, 3.62, 7.808], [7.35, 3.034, 10.556], [7.717, 6.801, 5.577], [5.443, 2.107, 5.714], [2.614, 6.814, 5.224], [1.752, 9.341, 5.69], [2.167, 7.182, 9.848], [5.653, 4.68, 8.871], [9.348, 0.839, 7.032], [1.266, 7.563, 7.416], [4.569, 5.49, 18.14], [9.539, 5.99, 7.021], [3.376, 6.123, 7.641], [8.249, 7.119, 12.768], [0.075, 1.815, 10.577], [9.103, 8.836, 6.163], [6.986, 9.127, 9.652], [0.559, 1.916, 9.059], [10.342, 3.314, 7.061], [10.221, 7.195, 10.921], [8.683, 3.969, 10.429], [9.23, 7.217, 5.977], [3.684, 1.792, 11.68], [5.793, 4.59, 18.925], [5.289, 4.95, 10.328], [8.976, 4.33, 8.893], [8.559, 0.218, 11.737], [4.172, 0.146, 9.019], [1.346, 7.234, 11.268], [8.31, 5.352, 11.118], [1.528, 4.022, 13.784], [1.849, 5.882, 12.026], [2.673, 4.639, 12.788], [7.96, 9.428, 8.257], [1.158, 1.237, 11.542], [7.39, 9.887, 11.038], [6.523, 4.466, 5.765], [3.907, 4.44, 5.628], [3.986, 0.092, 5.874], [8.647, 6.932, 11.199], [1.427, 7.761, 5.799], [8.323, 10.082, 6.83], [7.819, 1.418, 12.558], [6.718, 3.726, 13.083], [5.176, 6.732, 5.866], [1.083, 5.178, 8.452], [6.45, 5.825, 7.984], [5.37, 0.556, 8.013], [7.543, 1.593, 19.769], [9.596, 7.19, 15.036], [7.469, 4.264, 22.13], [2.181, 8.171, 20.245], [9.128, 0.278, 14.784], [2.236, 5.643, 19.893], [7.47, 8.045, 23.509], [0.474, 6.798, 21.928], [3.97, 4.269, 22.14], [5.72, 5.38, 22.413], [3.968, 8.047, 23.515], [7.15, 3.533, 19.269], [5.72, 0.136, 22.422], [0.47, 4.268, 22.139], [9.219, 1.499, 23.902], [7.141, 5.691, 18.472], [2.219, 1.504, 23.909], [3.969, 2.8, 23.533], [5.72, 1.501, 23.899], [0.497, 6.952, 19.759], [7.559, 7.252, 19.781], [2.293, 0.418, 20.351], [2.22, 9.196, 23.946], [2.22, 3.948, 23.952], [7.648, 0.522, 18.155], [2.135, 2.871, 19.362], [9.216, 3.944, 23.951], [0.472, 9.522, 22.129], [3.962, 1.55, 21.946], [5.709, 7.988, 19.935], [2.218, 6.753, 23.893], [0.668, 8.299, 18.153], [7.468, 1.546, 21.944], [3.062, 3.259, 16.555], [5.725, 0.75, 20.254], [3.684, 8.298, 18.194], [0.104, 5.431, 18.275], [4.5, 2.056, 16.694], [0.483, 1.404, 14.211], [3.958, 6.798, 21.929], [9.266, 9.656, 18.345], [0.472, 8.046, 23.514], [5.722, 9.192, 23.941], [2.22, 0.142, 22.427], [7.47, 9.519, 22.123], [7.112, 5.866, 14.699], [4.921, 3.064, 18.677], [3.968, 9.523, 22.129], [2.23, 9.511, 18.774], [0.469, 2.799, 23.534], [3.881, 1.768, 19.832], [9.221, 6.749, 23.881], [0.56, 1.7, 19.818], [9.22, 5.38, 22.413], [2.219, 5.386, 22.418], [3.959, 6.929, 19.691], [3.816, 0.616, 18.188], [5.723, 3.946, 23.952], [7.743, 8.374, 18.138], [2.339, 6.052, 16.558], [5.718, 6.752, 23.88], [0.471, 1.551, 21.947], [7.47, 2.797, 23.53], [5.489, 5.319, 20.369], [9.224, 0.463, 20.278], [9.218, 9.189, 23.939], [7.328, 9.97, 14.587], [7.42, 3.845, 15.03], [9.221, 0.136, 22.422], [0.618, 0.369, 18.402], [7.468, 6.792, 21.925], [2.016, 4.562, 17.703], [8.465, 4.251, 16.774], [9.122, 5.674, 20.258], [3.187, 0.672, 12.781], [8.856, 4.541, 18.523], [4.698, 0.49, 15.432], [9.387, 8.241, 20.008], [3.939, 5.265, 13.541], [9.668, 9.864, 16.363], [0.581, 3.553, 16.418], [5.72, 9.398, 18.062], [0.101, 3.252, 14.716], [5.746, 6.119, 12.496], [5.418, 8.204, 16.054], [5.543, 9.393, 14.681], [8.768, 2.271, 15.045], [0.913, 7.773, 15.928], [1.457, 10.339, 13.0], [4.51, 6.001, 15.848], [5.135, 8.326, 13.26], [5.817, 3.368, 16.014], [1.612, 9.498, 14.586], [9.516, 2.881, 19.258]]}, "structure_after_r2SCAN": {"cell_angstrom": [10.5, 10.5, 29.0], "elements": "O O Si Si Si Si O Si O O O Si O O O O O O O O Si Si Si Si O O O O O O O Si O O O O O O Si O Si O O O Si Si Si Si O O Si Si Si O O O Si O O O O O O Si Si Si O O O O O O Hf O O O Hf O Hf O O Hf Hf O Hf O O O O Hf O Hf Hf O O O O O O O O O O O O O O O O Hf O O Hf Hf O Hf O O O O Hf Hf Hf O Hf Hf Hf Hf O O O O O O Hf O O O O Hf Hf O O Hf O O O Ta O O O O O Ca Ta Ca O Ta O Ca Ta Ca O O O O", "tags": "0100001111100111010100100100001000100110110110111110111110110001001100001121112222212221222111221122212121111112122221121212122112112221121121211111111111111111111111", "positions_angstrom": [[1.488, 1.186, 6.847], [3.571, 1.152, 10.097], [5.208, 3.607, 6.191], [2.001, 6.512, 8.412], [0.108, 1.765, 7.542], [2.524, 10.424, 6.621], [9.306, 0.752, 10.353], [8.451, 6.366, 14.082], [3.034, 3.28, 11.821], [5.241, 1.782, 11.825], [9.858, 3.224, 11.073], [10.142, 4.735, 7.842], [2.964, 9.984, 8.14], [7.509, 7.605, 10.055], [5.285, 9.346, 9.556], [9.557, 10.081, 12.726], [0.076, 7.246, 5.048], [9.143, 4.8, 13.971], [6.92, 10.474, 6.06], [1.446, 8.642, 11.96], [5.449, 0.636, 6.394], [6.545, 5.991, 6.333], [6.65, 2.523, 11.916], [3.738, 6.014, 6.056], [5.057, 3.62, 7.808], [7.238, 3.029, 10.426], [7.717, 6.801, 5.577], [5.443, 2.107, 5.714], [2.614, 6.814, 5.224], [1.752, 9.341, 5.69], [2.144, 7.203, 9.841], [5.653, 4.68, 8.871], [9.348, 0.839, 7.032], [1.266, 7.563, 7.416], [4.285, 5.652, 17.943], [9.539, 5.99, 7.021], [3.376, 6.123, 7.641], [8.166, 7.178, 12.639], [0.009, 1.813, 10.546], [9.103, 8.836, 6.163], [6.939, 9.105, 9.595], [0.555, 1.952, 9.056], [10.342, 3.314, 7.061], [10.148, 7.128, 10.796], [8.594, 3.955, 10.381], [9.23, 7.217, 5.977], [3.614, 1.756, 11.656], [5.509, 4.751, 18.719], [5.201, 5.005, 10.295], [8.959, 4.327, 8.866], [8.505, 0.208, 11.633], [4.172, 0.146, 9.019], [1.249, 7.206, 11.219], [8.199, 5.334, 11.058], [1.382, 4.0, 13.683], [1.735, 5.835, 11.943], [2.56, 4.613, 12.733], [7.96, 9.428, 8.257], [1.09, 1.253, 11.521], [7.326, 9.876, 10.97], [6.523, 4.466, 5.765], [3.907, 4.44, 5.628], [3.986, 0.092, 5.874], [8.567, 6.908, 11.098], [1.427, 7.761, 5.799], [8.323, 10.082, 6.83], [7.801, 1.455, 12.416], [6.588, 3.726, 12.947], [5.176, 6.732, 5.866], [1.083, 5.178, 8.452], [6.45, 5.825, 7.984], [5.37, 0.556, 8.013], [7.247, 1.753, 19.564], [9.306, 7.271, 15.002], [7.171, 4.43, 21.922], [1.899, 8.336, 20.042], [8.888, 0.382, 14.624], [1.957, 5.801, 19.695], [7.172, 8.211, 23.301], [0.176, 6.965, 21.72], [3.671, 4.436, 21.932], [5.422, 5.547, 22.206], [3.669, 8.214, 23.307], [6.859, 3.692, 19.06], [5.422, 0.303, 22.214], [0.171, 4.435, 21.932], [8.921, 1.666, 23.694], [6.861, 5.843, 18.256], [1.92, 1.67, 23.701], [3.671, 2.966, 23.325], [5.421, 1.668, 23.692], [0.207, 7.111, 19.567], [7.249, 7.407, 19.584], [1.996, 0.581, 20.14], [1.921, 9.363, 23.738], [1.921, 4.115, 23.745], [7.36, 0.696, 17.948], [1.836, 3.027, 19.158], [8.918, 4.111, 23.743], [0.174, 9.689, 21.922], [3.664, 1.717, 21.738], [5.405, 8.157, 19.733], [1.92, 6.92, 23.685], [0.365, 8.454, 17.981], [7.17, 1.713, 21.736], [2.821, 3.411, 16.355], [5.428, 0.907, 20.043], [3.382, 8.449, 17.971], [-0.157, 5.573, 18.098], [4.233, 2.197, 16.516], [0.271, 1.426, 14.111], [3.659, 6.965, 21.721], [8.967, 9.802, 18.179], [0.173, 8.213, 23.306], [5.423, 9.358, 23.733], [1.921, 0.308, 22.219], [7.171, 9.685, 21.915], [6.905, 5.927, 14.489], [4.614, 3.24, 18.509], [3.669, 9.69, 21.922], [1.936, 9.67, 18.568], [0.171, 2.966, 23.326], [3.587, 1.926, 19.638], [8.922, 6.916, 23.674], [0.265, 1.855, 19.612], [8.921, 5.546, 22.206], [1.921, 5.553, 22.21], [3.668, 7.097, 19.49], [3.523, 0.783, 17.986], [5.424, 4.112, 23.744], [7.434, 8.543, 17.959], [2.075, 6.177, 16.38], [5.419, 6.918, 23.672], [0.173, 1.718, 21.739], [7.171, 2.964, 23.322], [5.221, 5.496, 20.16], [8.926, 0.616, 20.063], [8.92, 9.356, 23.731], [7.093, 10.075, 14.318], [7.196, 3.925, 14.911], [8.923, 0.302, 22.215], [0.325, 0.531, 18.195], [7.169, 6.959, 21.718], [1.757, 4.692, 17.535], [8.256, 4.423, 16.581], [8.827, 5.843, 20.05], [3.096, 0.614, 12.726], [8.582, 4.7, 18.347], [4.51, 0.639, 15.257], [9.086, 8.395, 19.822], [3.804, 5.283, 13.479], [9.38, 9.966, 16.194], [0.334, 3.633, 16.296], [5.425, 9.573, 17.87], [-0.105, 3.304, 14.589], [5.582, 6.19, 12.405], [5.215, 8.394, 15.857], [5.303, 9.536, 14.454], [8.552, 2.365, 14.92], [0.655, 7.859, 15.817], [1.319, 10.328, 12.962], [4.248, 6.231, 15.693], [4.902, 8.371, 13.098], [5.623, 3.474, 15.922], [1.528, 9.576, 14.575], [9.213, 3.032, 19.072]]}, "run_times": ["melt and quench of 2 cells with the learned potential PET-MAD, 64 runs (166 atoms): 2,098 to 5,606 s each on 4 vCPUs (AMD EPYC, Intel Xeon).", "r²SCAN relaxation, 128 runs (166 atoms): 123 to 838 s each on 16 vCPUs (AMD EPYC, Intel Xeon).", "HSE06 single point, 4 runs (166 atoms): 647 to 908 s each on 16 vCPUs (AMD EPYC, Intel Xeon)."]}